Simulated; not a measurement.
{"formula": "PuMoF6", "space_group": "C2/m", "property": "magnetic ground state among collinear orders", "method": {"name": "r²SCAN+U (U = 2.7 eV on Mo)", "program": "dft", "known_error": "On oxides and halides with a U in our tests, it told rightly whether a magnet has a net moment or is an antiferromagnet in 158 of 184, missed measured ordered moments by 0.3 μB on average, and gave an order to 10 of 11 that really have none."}, "notes": ["The moments are spins alone, and a site's is that within a sphere whose radius is about 0.4 of its atom's shortest bond. That holds only a third to three quarters of a 4d or 5d ion's spin.", "The values with spin–orbit coupling rest on a further run, with no atom moved and the spins started along c. All the others leave it out. A small change in an actinide's spin doesn't show that the coupling matters little.", "A partly filled 5f shell has several states in r²SCAN, and a calculation can end in one that is up to 0.1 eV per atom above the lowest, with another gap and another ranking of the magnetic orders.", "The moments on plutonium are the spins alone, without the orbital moment, which opposes the spin and is usually as large or larger. The real moments on plutonium, and their order, may be quite different, or they may vanish. With five 5f electrons plutonium's real moment is about 1 μB at most, and with six it is zero, so a larger spin here doesn't mean a larger real moment.", "r²SCAN puts the filled 5f levels of plutonium too high and the empty ones too low, so the real gap may be much wider than r²SCAN's, as it was by 1.5 to 2 eV in our tests of three dioxides.", "With spin–orbit coupling a gap in r²SCAN+U is usually too narrow, so it needn't be nearer the real one than the gap without."], "caution": "Some of these results are doubtful; see the notes after them.", "structure": {"cell": {"a": 6.657, "b": 6.202, "c": 5.708, "beta": 109.11}, "sites": [["Pu", "2a", 0, 0, 0], ["Mo", "2d", 0, 0.5, 0.5], ["F", "4i", 0.1812, 0, 0.4371], ["F", "8j", 0.1069, 0.2944, 0.8032]], "relaxed_in": "r²SCAN+U (U = 2.7 eV on Mo)", "starting_structure": "a calculated one from the Alexandria database"}, "values": {"magnetic_order": "ferromagnetic", "kind_of_order_is_decided_in_this_method": true, "net_moment_μB_per_formula_unit": 8.0, "magnetisation_T": 0.84, "site_moments_μB": {"Pu": 4.5, "Mo": 1.71}, "with_spin_orbit": {"sizes_of_spin_moments_μB": {"Pu": 4.35, "Mo": 1.71}, "net_spin_moment_μB_per_formula_unit": 7.86}, "without_it_on_the_same_k_points": {"sizes_of_spin_moments_μB": {"Pu": 4.5, "Mo": 1.71}, "net_spin_moment_μB_per_formula_unit": 8.0}, "list_of_orders": [{"order": "parallel spins", "energy_meV_per_magnetic_atom": 0}, {"order": "spins opposed in none of the Mo–Pu pairs at 3.61 Å, half at 4.21 Å and half of the Pu–Pu pairs at 4.55 Å", "energy_meV_per_magnetic_atom": 2.0}, {"order": "spins opposed in half of the Mo–Pu pairs at 3.61 Å, none at 4.21 Å and half of the Pu–Pu pairs at 4.55 Å", "energy_meV_per_magnetic_atom": 2.3}, {"order": "spins opposed in none of the Mo–Pu pairs at 3.61 Å, all at 4.21 Å and all of the Pu–Pu pairs at 4.55 Å", "energy_meV_per_magnetic_atom": 3.9}, {"order": "Mo opposed to Pu (spins opposed in all of the Mo–Pu pairs at 3.61 Å, all at 4.21 Å and none of the Pu–Pu pairs at 4.55 Å)", "energy_meV_per_magnetic_atom": 7.7}]}, "ground_state": {"method": "r²SCAN+U", "program": "dft", "energy_above_hull_meV_per_atom": 94}, "notes_on_the_results": {"notes": ["By their coarse meshes of k-points, the list's energies can be several meV off.", "Started from a learned potential's guess instead, DFT relaxes the crystal into another form, with space group P-1 and 16.46 Å³ per atom, which is 5 meV per atom lower. That form is ferromagnetic, with moments of up to 4.41 μB within atomic spheres.", "The pairs that F bridges at over 140° are Mo–F–Pu at 4.21 Å (142°).", "This is the lowest state found from ten collinear starts. The list's distances and energies, per Pu or Mo atom, are from rougher runs with fewer k-points, on the structure relaxed from parallel spins. With the full k-points, and relaxed only where that promised a gain, the best other state lies 2.0 meV per Pu or Mo atom higher. The list leaves out further states, from +3.9 up."]}}